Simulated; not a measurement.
{"material": "amorphous Si₆₂B₃₁Al₇ oxide", "nominal_atomic_percent": {"Al": 2.49, "B": 11.03, "O": 64.41, "Si": 22.06}, "how_its_cells_were_made": "The learned potential PET-MAD-S 1.6 cooled 6 melts of about 101 atoms (starting temperature 4300 to 4500 K) at 120 K/ps, with its pressure corrected to DFT's, to 45% of their starting temperature, and then to 300 K in a few ps. VASP, in r²SCAN+rVV10 without spin, then relaxed each glass's atoms and volume at 0 K. Springs kept the hot anions from pairing. So fast a quench leaves more disorder than a real glass has, and the composition may really crystallise or unmix.", "cell": "Number 6 of 6. One cell's values scatter about the glass's.", "atoms_in_the_cell": {"Al": 2, "B": 12, "O": 65, "Si": 22}, "structure": {"method": "A learned potential's quench, last relaxed in r²SCAN+rVV10 by our DFT code.", "cubic_cell_side_angstrom": 11.007, "positions_angstrom": {"Al": [[5.18, 5.93, 3.08], [6.96, 7.77, 1.78]], "B": [[10.09, 9.48, 4.33], [4.11, 10.85, 2.89], [7.05, 10.16, 3.21], [8.07, 10.95, 7.84], [4.5, 3.71, 5.04], [6.38, 3.87, 2.31], [10.98, 2.62, 10.23], [2.82, 9.8, 9.96], [9.86, 6.44, 9.14], [9.44, 2.42, 5.77], [0.22, 0.71, 4.82], [3.01, 5.76, 4.36]], "O": [[3.26, 0.52, 6.44], [1.43, 1.31, 4.7], [10.84, 6.28, 1.94], [6.4, 7.05, 3.22], [4.08, 6.81, 9.56], [0.07, 3.75, 2.81], [3.63, 6.89, 3.45], [5.76, 3.46, 5.49], [7.11, 4.25, 3.46], [4.72, 0.44, 1.84], [8.18, 2.51, 5.23], [7.53, 0.39, 9.01], [10.02, 7.8, 9.19], [7.28, 9.45, 2.11], [7.25, 7.86, 6.35], [5.26, 3.4, 8.59], [0.99, 0.51, 7.74], [6.68, 9.63, 4.43], [5.8, 7.59, 0.47], [9.69, 5.79, 7.93], [4.7, 1.75, 10.6], [7.77, 4.03, 8.26], [3.07, 10.25, 8.69], [6.31, 5.49, 9.93], [9.16, 9.39, 5.29], [4.65, 7.88, 6.59], [7.93, 0.78, 0.56], [9.87, 3.32, 6.73], [5.91, 5.71, 7.36], [8.08, 4.99, 5.85], [10.83, 10.24, 9.73], [7.17, 0.52, 3.19], [7.29, 10.41, 6.87], [9.13, 2.01, 2.52], [2.29, 7.65, 7.7], [0.07, 10.44, 4.3], [6.26, 7.86, 8.79], [1.85, 5.32, 3.68], [9.12, 4.34, 1.28], [3.79, 9.51, 2.85], [8.42, 9.43, 10.48], [1.74, 4.82, 1.03], [3.46, 2.87, 5.23], [10.68, 8.58, 0.69], [5.4, 4.68, 1.88], [3.88, 0.62, 3.97], [3.02, 1.94, 8.62], [4.26, 4.88, 4.31], [3.32, 3.99, 10.19], [1.63, 6.05, 9.7], [5.86, 10.39, 10.7], [2.58, 8.61, 5.1], [10.81, 2.41, 0.56], [0.76, 3.63, 9.79], [10.37, 1.8, 9.35], [10.18, 1.37, 5.34], [2.8, 6.12, 5.69], [8.42, 6.98, 1.2], [10.1, 8.51, 3.33], [9.42, 0.03, 7.64], [6.67, 2.68, 1.72], [1.57, 8.18, 2.58], [2.26, 8.57, 10.16], [9.88, 5.74, 10.32], [3.21, 10.55, 0.01]], "Si": [[2.88, 8.37, 3.52], [5.63, 6.98, 10.04], [3.09, 7.58, 6.3], [6.3, 4.64, 8.54], [7.68, 1.46, 2.0], [4.63, 0.28, 0.25], [6.02, 7.34, 7.26], [9.97, 9.0, 10.3], [7.43, 10.72, 10.47], [0.98, 5.02, 2.42], [2.99, 1.33, 5.08], [4.1, 2.76, 9.5], [1.87, 4.62, 10.42], [2.58, 7.28, 9.25], [2.59, 0.56, 7.89], [10.02, 3.09, 1.78], [7.59, 9.31, 5.71], [0.04, 8.01, 2.14], [10.65, 0.4, 8.61], [9.42, 5.85, 0.85], [7.28, 3.84, 5.01], [8.9, 4.56, 7.21]]}}, "density": {"method": "The volume that VASP's r²SCAN+rVV10 gave after the learned potential's quench.", "known_error": "It was 4% from the measured density (root mean square) in 45 oxide glasses and dense films.", "g_per_cm3": 2.29}, "thermal_conductivity": {"method": "Calculated by the harmonic theory of Allen and Feldman, in r²SCAN+rVV10 without spin, by our plane-wave PAW DFT code. That relaxed the cell's atoms again at its volume, to 0.003 eV/Å, and found its force constants by perturbation theory, at 500 eV and Γ. They were interpolated to 4×4×4 wavevectors, with the long-ranged forces of the Born charges. A mode's diffusivity sums its couplings to the others by the heat flux, and we gave that sum's delta function a Gaussian's standard deviation of 1.6 meV, which is four spacings of the lower half of the modes. The modes have Bose–Einstein statistics, and the structure is frozen at every temperature. Anharmonicity, the long free paths of sound waves, any electrons' heat and a film's interfaces are left out.", "known_error": "It usually reads low, and it failed its check on films. For about 55 bulk oxide glasses at room temperature, it gave a median 0.8 of the measured value, and 0.65 to 1.1 for eight in ten. About a quarter of those were measured as diffusivities, which we multiplied by our own heat capacities. For 19 oxide and nitride films the median was 0.8 too, but that range was 0.5 to 1.6, and it predicted the changes between one laboratory's films no better than assuming none. In–Zn and In–Ga–Zn oxides read 0.45 to 0.75, and no oxide of Hf or Zr could be checked. Other temperatures are nearly unchecked, and the cold values can be much lower still, as Si₃N₄'s was at 100 K.", "at_300_k_w_per_m_k": 0.869, "along_x_y_and_z_at_300_k_w_per_m_k": [0.764, 0.944, 0.899], "by_temperature_w_per_m_k": {"100 K": 0.426, "150 K": 0.593, "200 K": 0.712, "250 K": 0.801, "300 K": 0.869, "400 K": 0.966, "500 K": 1.03, "600 K": 1.07}}, "dielectric_response": {"method": "Perturbation theory in r²SCAN+rVV10 by our DFT code, on a shifted 2×2×2 mesh, with the ions' part from the harmonic modes at Γ. One soft mode can dominate that part in a cell.", "known_error": "These weren't themselves checked against measurements. In 356 oxide cells both constants were a median 2% above those of a method in VASP, whose static constant erred by about 25% against measured oxides. That one was 1.6 to 1.8 times too high for five of nine films with much La or Zr, and only 0.4 to 0.6 of the four highest measured constants, those of Nb₂O₅, SrTa₂O₆, LaLuO₃ and a bismuth borate.", "electronic_dielectric_constant": 2.26, "static_dielectric_constant": 4.15, "mean_born_charges_e": {"Al": 2.63, "B": 2.31, "O": -1.61, "Si": 3.27}}, "run_times": ["r²SCAN+rVV10 relaxation, perturbation theory with a field and Allen–Feldman sums in our DFT code (101 atoms): 536 s on 16 vCPUs (AMD EPYC)."]}